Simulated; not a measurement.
{"formula": "C8H10N4Se2", "space_group": "C2/c", "property": "band gap under pressure", "method": {"name": "r²SCAN+rVV10, from cells of slightly less and more volume with the shape and atoms relaxed, at 0 K", "program": "dft", "known_error": "In our tests of r²SCAN on nine mostly stiff crystals without moments, the gap's dE/d ln V was on average 1.0 eV from the measured one and its dE/dP 7 meV per GPa, though a soft crystal's error per GPa can be many times that."}, "notes": ["Its molecules, chains or layers are only weakly bound to one another, so the modulus, and any slope per GPa, is rough.", "The remaining notes are on the crystal's structure and ground state.", "In a crystal of molecules, the gap in r²SCAN+rVV10 was typically 35 to 45% narrower than by G₀W₀ in our tests."], "caution": "Some of these results are doubtful; see the notes after them.", "values": {"gap_slope_with_pressure_meV_per_GPa": -65.4, "gap_slope_with_log_volume_eV": 0.84, "least_direct_gap_slope_with_log_volume_eV": 0.84, "hydrostatic_bulk_modulus_GPa": 12.8}, "structure": {"cell": {"a": 12.099, "b": 7.475, "c": 11.285, "beta": 98.14}, "sites": [["C", "8f", 0.0969, 0.2048, 0.0495], ["C", "8f", 0.1264, 0.3349, 0.85], ["C", "8f", 0.1433, 0.479, 0.5022], ["C", "8f", 0.1601, 0.3915, 0.3987], ["H", "8f", 0.0102, 0.1625, 0.026], ["H", "8f", 0.152, 0.091, 0.0425], ["H", "8f", 0.1438, 0.4368, 0.5938], ["H", "8f", 0.1089, 0.2575, 0.1404], ["H", "8f", 0.1791, 0.2518, 0.3877], ["N", "8f", 0.1224, 0.3469, 0.9702], ["N", "8f", 0.1489, 0.4924, 0.8045], ["Se", "8f", 0.1003, 0.1233, 0.7606]], "relaxed_in": "r²SCAN+rVV10", "starting_structure": "a measured one from the Crystallography Open Database"}, "ground_state": {"method": "r²SCAN+rVV10", "program": "dft", "energy_above_hull_meV_per_atom": 223, "band_gap_eV": 2.24, "magnetic_order": "none"}, "notes_on_the_results": {"notes": ["With 2% less and more volume (steps of 0.02 in ln V), and the shape and atoms relaxed, the pressure changes by +0.28 and −0.23 GPa, which is a bulk modulus of 12.8 GPa. Each 1% of volume changes a by 0.45%, b by 0.37% and c by 0.17%, and the angles too.", "The r²SCAN+rVV10 gap changes by −17 meV when squeezed and by +17 meV when stretched, so dE/d ln V is 0.84 eV and dE/dP is −65.4 meV per GPa.", "The gap stays direct, so the least direct gap has nearly the same slope.", "A slope of under 1 eV in the volume is within the method's error, so even its sign is unsure.", "The remaining notes are on the crystal's structure and ground state.", "Its volume ends 6% smaller than in the measured structure from which it began. The calculation leaves out thermal and zero-point expansion."]}, "run_times": {"this_property": ["r²SCAN+rVV10 relaxation in a fixed cell, 9 runs (48 atoms, 84 k-points): from 18 s (1 step) to 82 s (9 steps) on 16 vCPUs (Intel Xeon), summing to 6.9 min.", "r²SCAN+rVV10 single point with band energies, 3 runs (48 atoms, 18 k-points): from 13 s (bands at 34 k-points) to 23 s (bands at 45 k-points) on 16 vCPUs, summing to 54 s.", "Together these used 2.1 vCPU-hours."]}}